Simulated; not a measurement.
{"formula": "Pt5TlSi", "space_group": "P4/mmm", "property": "phonon-limited electrical resistivity", "method": {"name": "Harmonic phonons and their coupling to the electrons by linear response in r²SCAN, without spin–orbit coupling, and then the Boltzmann equation, whose result our own script scales to the converged plasma energy", "program": "dft", "known_error": "In our tests it gave 0.35 to 1.6 times the measured resistivities of 37 compounds, and typically 0.85 times."}, "notes": ["The mesh of phonons stands for a supercell 12 Å wide. The electrons' smearing of 0.4 eV, with which the phonons were calculated, can hide a weak charge-density wave. For the sums over the Fermi surface, the phonons and their coupling were interpolated onto a much denser mesh.", "The resistivity that is given without an axis is the inverse of the conductivity's mean over directions, the mean free path is a mean too, and the plasma energy a root mean square.", "Spin–orbit coupling is left out, which may matter with Pt and Tl.", "In our tests on 20 superconductors, λ in r²SCAN was typically 1.5 times the value inferred from experiment."], "caution": "Some of these results are doubtful; see the notes after them.", "values": {"resistivity_300K_microohm_cm": 18, "resistivity_by_axis_300K_microohm_cm": {"a": 16, "c": 24}, "resistivity_rise_300K_percent_per_K": 0.35, "resistivity_77K_microohm_cm": 3.8, "resistivity_of_8nm_wire_along_best_of_three_axes_300K_microohm_cm": 31, "current_weighted_mean_free_path_300K_nm": 9.1, "drude_lifetime_300K_fs": 13, "electronic_thermal_conductivity_by_wiedemann_franz_300K_W_per_m_K": 41, "plasma_energy_eV": 4.6, "plasma_energy_by_axis_eV": {"a": 4.9, "c": 4.0}, "root_mean_square_fermi_speed_1e6_m_per_s": 0.54, "states_of_both_spins_at_fermi_level_per_eV_per_atom": 0.45, "electron_phonon_coupling_lambda": 0.34, "transport_electron_phonon_coupling": 0.35, "phonon_energy_below_which_half_of_the_transport_coupling_lies_meV": 8.9, "phonon_energy_below_which_half_of_the_resistivity_at_77K_lies_meV": 8.1}, "structure": {"cell": {"a": 3.969, "c": 7.221}, "sites": [["Pt", "1a", 0, 0, 0], ["Pt", "4i", 0, 0.5, 0.3019], ["Tl", "1c", 0.5, 0.5, 0], ["Si", "1b", 0, 0, 0.5]], "relaxed_in": "r²SCAN", "starting_structure": "a calculated one from the Materials Project"}, "ground_state": {"method": "r²SCAN", "program": "dft", "energy_above_hull_meV_per_atom": 20, "magnetic_order": "none"}, "notes_on_the_results": {"notes": ["A separate calculation in PBEsol, with spin–orbit coupling, gave 27 μΩ cm at 300 K, so either value may be well off.", "The density of states is averaged over much less than 0.1 eV, and a mean over that range differs from it.", "In μΩ cm, the resistivity is 1207 times the transport coupling, λ_tr, over the square of the plasma energy in eV, times 0.98 for how fully 300 K excites the phonons, and times 0.92 for the rest: the current favours the states that scatter least, and the bands change within kT of the Fermi level. The rise with temperature and the value at 77 K are by Ziman's formula, which at 77 K lay 10 to 80% above the full Boltzmann equation in our tests.", "The wire is a square one along a, the best of three directions at right angles, whose walls scatter every electron diffusely. Wires in other directions may differ: in our two tests on cubic metals, they gave up to 7% more in NiAl, and about twice as much in ReO₃.", "The mean free path isn't scaled to the converged plasma energy, and its convergence with the mesh for the Fermi surface wasn't checked. With an eighth of the points on the mesh for the Fermi surface, the resistivity comes out within 1%, and the wire's differs by 1%. The full mesh's density of states is within 3% of the converged one. The phonons' own mesh wasn't refined. At q = (0.5, 0, 0), q = (0.5, 0, 0.5), q = (0.5, 0.5, 0) and q = (0.5, 0.5, 0.5) in the reciprocal axes of the cell that is given, where a distortion would double the primitive cell, the phonons are merely interpolated, so an instability there could be missed."]}, "run_times": {"this_property": ["r²SCAN single point, 2 runs (7 atoms): 3 s (72 k-points) and 23 s (810 k-points) on 4 vCPUs.", "r²SCAN relaxation (7 atoms, 384 k-points, 2 steps): 19 s on 4 vCPUs (Intel Xeon).", "r²SCAN DFPT electron–phonon coupling with its ground state, Boltzmann resistivity and Eliashberg equations (7 atoms, 486 k-points, 18-point q-mesh, 9,216-point fine k- and q-mesh): 9.1 min on 60 vCPUs (Intel Xeon).", "Together these used 9.1 vCPU-hours."]}}